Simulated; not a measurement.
{"material": "amorphous In₆₄Zn₃₆ oxide", "family": "amorphous oxide semiconductors", "design": {"base": "In", "second": "Zn", "second_percent": 36, "third": null, "third_percent": 0, "fourth": null, "fourth_percent": 0}, "nominal_atomic_percent": {"In": 27.59, "O": 56.9, "Zn": 15.52}, "method": "One cell of this glass, which learned potentials quenched from the melt and DFT then relaxed. One cell's values scatter about the glass's. Springs kept the hot anions from pairing. So fast a quench leaves more disorder than a real glass has, and the composition may really crystallise or unmix. VASP then calculated the cells in r²SCAN+rVV10 at one k-point, without spin. A cell counts as relaxed if no force is over 0.15 eV/Å. A learned potential proposes how the ions follow a strain or a field, and directions in which it slides are pinned. That can leave one cell's modulus a fifth too high. The moduli are Voigt's averages, an upper bound. Neighbours are counted within 1.32 times the cation's usual distance to its three nearest anions, and their means are over the cations. The mean bond length averages each kind of bond's median. The formation energy is from the elements' crystals and molecules, whose runs had their own cutoff and k-meshes, with no correction. The electrons' responses are plain r²SCAN's. The spectrum is of independent electrons on a finer mesh, with the empty bands raised by HSE06's shift. Tauc's line is fitted where α is 30,000 to 200,000 per cm, and no gap is given where it ends well below the cells' lowest transitions. The index is at 633 nm, from ε∞ in a finite field, with that spectrum's dispersion.", "check_against_measurements": {"summary": "Against measurements on dense films and bulk glasses of oxides and oxynitrides, this method's mean error, and its root-mean-square error in a change, were: density 1% low and 5% (45 cases); Young's modulus 18% low and 21% (29 cases); index 1% high and 3% (34 cases); dielectric constant κ 3% low and 37% (76 cases); Tauc gap 13% low and 23% (31 cases, and 1 with no value). Over amorphous materials of all sorts, they were 1% high and 2% for 50 bond lengths, and 1% high and 13% for 53 coordination numbers. No formation energy or thermal conductivity was compared.", "properties": {"density": {"bar": "met", "least_change_taken_as_resolved": "12%"}, "Young's modulus": {"bar": "missed, with an error in a change of 21% (23% among films), against a bar of 11% and 64% for predicting no change", "least_change_taken_as_resolved": "26%"}, "refractive index": {"bar": "missed, with an error in a change of 4.1% among films, against a bar of 3.5% and 19% for predicting no change", "least_change_taken_as_resolved": "7%"}, "dielectric constant κ": {"bar": "missed, with an error in a change of 37% (45% among films), against a bar of 15% and 90% for predicting no change", "least_change_taken_as_resolved": "57%"}, "mean bond length": {"bar": "missed, with an error in a change of 2.7% among films, against a bar of 2% and 22% for predicting no change", "least_change_taken_as_resolved": "4%"}, "mean coordination number": {"bar": "missed, with an error in a change of 13% (15% among films), against a bar of 10% and 69% for predicting no change", "least_change_taken_as_resolved": "17%"}}}, "atoms_in_the_cell": {"In": 28, "O": 57, "Zn": 15}, "density_g_per_cm3": 6.439, "youngs_modulus_gpa": 77.584, "mean_coordination": 4.953, "mean_bond_length_angstrom": 2.102, "formation_energy_ev_per_atom": -1.671, "bulk_modulus_gpa": 81.982, "shear_modulus_gpa": 28.9, "failures": [], "structure_from_the_learned_potential": {"cubic_cell_side_angstrom": 10.978, "positions_angstrom": {"In": [[5.611, 1.957, 8.279], [10.255, 1.325, 0.852], [0.086, 0.957, 4.889], [7.485, 3.265, 3.972], [5.681, 3.75, 0.768], [1.741, 5.553, 5.42], [6.765, 4.925, 6.766], [7.179, 7.147, 9.689], [7.541, 8.059, 6.517], [0.406, 6.986, 1.811], [7.425, 9.271, 1.07], [1.58, 10.155, 0.391], [3.408, 4.477, 8.657], [4.903, 9.364, 9.245], [9.755, 5.935, 4.585], [10.649, 0.657, 8.722], [0.485, 9.044, 6.943], [8.306, 3.777, 9.701], [3.802, 2.658, 5.238], [3.891, 7.544, 6.511], [7.743, 5.971, 1.686], [5.404, 5.68, 4.096], [8.581, 0.277, 3.118], [10.053, 5.91, 8.038], [2.172, 8.881, 4.037], [3.126, 5.335, 1.51], [4.152, 8.697, 1.407], [0.3, 4.005, 10.684]], "O": [[1.309, 5.506, 0.673], [2.609, 3.84, 6.498], [2.895, 7.274, 2.196], [6.096, 0.119, 9.439], [9.485, 7.741, 5.735], [9.492, 9.931, 8.227], [8.145, 9.184, 3.038], [5.795, 8.287, 10.928], [1.23, 10.276, 5.394], [7.511, 1.287, 7.299], [5.678, 3.742, 5.108], [1.763, 7.641, 5.939], [8.134, 0.363, 1.002], [3.314, 6.633, 8.492], [10.86, 5.037, 6.353], [3.789, 4.141, 10.805], [5.91, 6.77, 6.076], [4.414, 1.135, 6.626], [3.642, 6.014, 5.018], [7.829, 5.196, 4.832], [8.625, 8.02, 10.927], [10.434, 3.286, 1.475], [3.866, 1.037, 3.966], [1.768, 1.346, 0.801], [9.478, 6.422, 2.531], [5.664, 9.931, 2.151], [6.947, 5.389, 10.791], [6.901, 1.225, 3.896], [6.552, 9.633, 5.515], [6.751, 8.751, 8.348], [7.366, 3.923, 2.036], [4.176, 8.856, 4.62], [10.666, 10.645, 10.642], [10.596, 0.52, 2.748], [6.681, 2.676, 10.125], [9.726, 5.243, 9.982], [0.174, 7.642, 8.497], [6.217, 7.046, 2.742], [0.771, 8.178, 0.083], [9.294, 10.727, 5.109], [3.587, 1.858, 9.036], [10.809, 1.796, 6.93], [9.444, 2.668, 4.566], [0.326, 8.287, 3.379], [2.584, 10.069, 2.251], [3.95, 9.489, 7.42], [1.368, 10.506, 8.318], [8.019, 6.466, 7.898], [5.358, 4.052, 8.018], [8.452, 3.949, 7.621], [4.598, 4.44, 2.534], [1.33, 4.15, 8.909], [0.624, 5.292, 3.682], [3.233, 9.174, 10.486], [1.499, 2.327, 4.07], [9.957, 2.308, 9.888], [4.981, 1.71, 1.071]], "Zn": [[2.975, 0.386, 7.84], [5.286, 0.784, 2.761], [6.542, 0.997, 0.134], [6.168, 8.778, 3.773], [3.335, 2.05, 10.91], [2.305, 1.059, 2.736], [1.952, 7.495, 9.591], [4.599, 10.439, 5.65], [7.694, 10.549, 8.415], [9.74, 8.958, 4.188], [7.464, 0.313, 5.668], [10.15, 8.76, 9.922], [9.014, 2.51, 6.536], [0.102, 3.433, 3.26], [0.86, 3.361, 7.226]]}}, "structure_relaxed_by_dft": {"cubic_cell_side_angstrom": 10.962, "positions_angstrom": {"In": [[5.593, 1.964, 8.272], [10.26, 1.311, 0.836], [0.09, 0.963, 4.872], [7.491, 3.272, 3.96], [5.665, 3.753, 0.769], [1.755, 5.53, 5.423], [6.769, 4.93, 6.768], [7.148, 7.124, 9.658], [7.56, 8.069, 6.512], [0.391, 6.961, 1.813], [7.411, 9.251, 1.065], [1.563, 10.117, 0.407], [3.397, 4.472, 8.648], [4.874, 9.337, 9.219], [9.756, 5.93, 4.597], [10.614, 0.625, 8.692], [0.453, 9.002, 6.902], [8.287, 3.756, 9.698], [3.814, 2.669, 5.226], [3.897, 7.539, 6.49], [7.745, 5.984, 1.649], [5.424, 5.677, 4.091], [8.569, 0.282, 3.1], [10.072, 5.871, 8.059], [2.176, 8.853, 4.02], [3.107, 5.312, 1.551], [4.158, 8.665, 1.403], [0.297, 3.992, 10.67]], "O": [[1.293, 5.455, 0.723], [2.614, 3.825, 6.505], [2.894, 7.26, 2.209], [6.046, 0.12, 9.43], [9.513, 7.756, 5.74], [9.446, 9.888, 8.203], [8.135, 9.171, 3.026], [5.777, 8.27, 10.905], [1.213, 10.25, 5.364], [7.497, 1.298, 7.297], [5.697, 3.731, 5.113], [1.767, 7.619, 5.921], [8.125, 0.356, 0.985], [3.341, 6.635, 8.479], [10.846, 5.03, 6.339], [3.767, 4.152, 10.801], [5.923, 6.779, 6.067], [4.413, 1.153, 6.627], [3.657, 5.986, 5.011], [7.826, 5.204, 4.833], [8.597, 7.966, 10.925], [10.396, 3.27, 1.471], [3.868, 1.014, 3.99], [1.744, 1.336, 0.797], [9.46, 6.403, 2.548], [5.66, 9.922, 2.138], [6.908, 5.376, 10.765], [6.899, 1.239, 3.878], [6.543, 9.626, 5.512], [6.722, 8.732, 8.332], [7.355, 3.937, 2.029], [4.18, 8.835, 4.606], [10.643, 10.604, 10.616], [10.592, 0.505, 2.734], [6.661, 2.66, 10.118], [9.691, 5.233, 10.008], [0.186, 7.621, 8.488], [6.202, 7.044, 2.712], [0.765, 8.143, 0.096], [9.279, 10.728, 5.093], [3.551, 1.899, 9.015], [10.798, 1.781, 6.914], [9.445, 2.68, 4.559], [0.327, 8.3, 3.344], [2.597, 10.052, 2.243], [3.933, 9.486, 7.391], [1.348, 10.471, 8.275], [8.043, 6.47, 7.882], [5.356, 4.062, 8.016], [8.456, 3.951, 7.623], [4.589, 4.411, 2.559], [1.289, 4.222, 8.879], [0.649, 5.3, 3.671], [3.213, 9.158, 10.464], [1.513, 2.335, 4.062], [9.957, 2.299, 9.854], [4.955, 1.718, 1.083]], "Zn": [[2.954, 0.393, 7.821], [5.275, 0.778, 2.766], [6.513, 0.986, 0.148], [6.151, 8.77, 3.772], [3.317, 2.05, 10.899], [2.309, 1.048, 2.739], [1.959, 7.512, 9.56], [4.584, 10.443, 5.631], [7.654, 10.539, 8.412], [9.73, 8.958, 4.166], [7.447, 0.326, 5.659], [10.126, 8.715, 9.917], [9.007, 2.517, 6.526], [0.131, 3.453, 3.231], [0.857, 3.345, 7.218]]}}, "run_times": ["melt and quench on the learned potential PET-MAD-S 1.6 (with VASP's single points, to correct its pressure), 6 runs (100 to 102 atoms): 2,543 to 3,828 s each on 16 vCPUs (AMD EPYC, Intel Xeon).", "r²SCAN+rVV10 relaxation in VASP, 6 runs (100 to 102 atoms): 654 to 4,141 s each on 16 vCPUs (AMD EPYC, Intel Xeon).", "r²SCAN response to a field in VASP, 4 runs (100 to 102 atoms): 1,736 to 3,946 s each on 16 vCPUs (AMD EPYC, Intel Xeon).", "r²SCAN+rVV10 force constants in VASP, 4 runs (100 to 102 atoms): 1,388 to 2,053 s each on 16 vCPUs (AMD EPYC).", "r²SCAN+rVV10 elastic constants in VASP, 6 runs (100 to 102 atoms): 2,663 to 3,587 s each on 16 vCPUs (AMD EPYC).", "HSE06 levels in VASP, 4 runs (100 to 102 atoms): 270 to 441 s each on 16 vCPUs (AMD EPYC, Intel Xeon).", "r²SCAN optical spectrum in VASP, 4 runs (100 to 102 atoms): 1,552 to 2,256 s each on 16 vCPUs (AMD EPYC, Intel Xeon)."]}